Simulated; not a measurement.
{"formula": "V3Ge", "space_group": "Pm-3n", "property": "relaxed structure and ground state", "method": {"name": "r²SCAN", "program": "VASP 6.6.1", "in_general": "The crystal is relaxed with density functional theory in VASP, a plane-wave PAW code, using r²SCAN, a meta-GGA functional, with spin. DFT starts from a learned potential's guess (PET-MAD or PET-OMat) where that lies near the starting structure, and from the starting structure too where the guess goes far. A few collinear magnetic orders are tried wherever a moment survives, and the relaxation keeps the starting symmetry unless such an order lowers it. All this is at 0 K, for perfectly ordered crystals, without zero-point energy, spin–orbit coupling, a Hubbard U or long-range dispersion forces. VASP gives the energies, forces and stresses, and our own optimiser moves the atoms and the cell, with the stress corrected for the finite cutoff.", "caveats": ["In our tests r²SCAN made most magnetic metals' net moments too large, a few by over half. A weak moment can be several times too large, and even a large one may not be real."]}, "notes": ["In our tests r²SCAN made most magnetic metals' net moments too large, a few by over half. A weak moment can be several times too large, and even a large one may not be real."], "caution": "Some of these results are doubtful; see the notes after them.", "values": {"volume_Å3_per_atom": 13.27, "density_g_per_cm3": 7.05, "formation_energy_eV_per_atom": -0.388, "cohesive_energy_eV_per_atom": 4.84, "band_gap_eV": 0.0, "magnetic_order": "ferromagnetic", "net_spin_moment_μB_per_formula_unit": 0.51, "largest_atomic_spin_moment_μB": 0.13}, "structure": {"cell": {"a": 4.735}, "sites": [["V", "6c", 0.25, 0, 0.5], ["Ge", "2a", 0, 0, 0]], "relaxed_in": "r²SCAN", "starting_structure": "a measured one from the Crystallography Open Database", "before_relaxation": {"space_group": "Pm-3n", "cell": {"a": 4.775}, "sites": [["V", "6c", 0.25, 0, 0.5], ["Ge", "2a", 0, 0, 0]]}}, "measured": ["Measured at an unlisted temperature: a = 4.775 Å (Soviet Physics - Solid State (New York) 20, 2090, 1978; COD 1538974). The relaxed volume is 2.5% smaller."], "notes_on_the_results": {"notes": ["Relaxed V₃Ge: space group Pm-3n, 8 atoms in the primitive cell, 13.27 Å³ per atom, 7.05 g/cm³", "Neighbours: V has 10 V (2 at 2.37 and 8 at 2.90 Å) and 4 Ge at 2.65 Å. Ge has 12 V at 2.65 Å [icosahedron].", "Formation energy: −0.388 eV per atom, from bcc V (space group Im-3m) and Ge (space group Fd-3m).", "Cohesive energy: 4.84 eV per atom, from free atoms. The elements' own are V 4.65, Ge 3.87. These all leave out spin–orbit coupling, which usually lowers a free atom's energy more than a bound one's, and so would probably lower the crystal's cohesive energy by up to about 0.06 eV per atom.", "Magnetism: undecided, since the lowest states are too close to rank with confidence. One has opposed spins and no net moment, and the results here are for another, which is ferromagnetic, with a net moment of 0.51 μB per formula unit (μ₀M = 0.112 T). The moments within atomic spheres, whose radii are about 0.4 of each atom's shortest bond and so grow with it, are V 0.13 μB. DFT often gives a metal weak moments that the real one lacks, so these may not be real.", "This is the lowest state found from ten collinear starts. On the structure relaxed from parallel spins, rougher runs with fewer k-points give the states these energies in meV per V, by the share of V–V pairs that are opposed: parallel, 0; all at 2.37 Å, +1.6; no moments, +2.3. With the full k-points, and relaxed only where that promised a gain, the best other state lies 1.1 meV per V higher.", "Band gap (r²SCAN): none, so it is a metal. The density of states at the Fermi level, averaged over about 0.1 eV, is 1.31 per eV per atom. Its spin polarisation is 33%, in favour of the minority spin."]}, "run_times": {"this_calculation": ["VASP, r²SCAN single point, 11 runs: from 92 s (8 atoms, 256 k-points, light settings) to 54 min (8 atoms, 256 k-points, spin-polarised, light settings) on 4 vCPUs, summing to 3.8 h.", "VASP, r²SCAN single point, 3 runs (16 atoms, spin-polarised): from 37 min to 53 min (both of those: 128 k-points, light settings) on 16 vCPUs (AMD EPYC), summing to 2.3 h.", "The learned potential PET-OMat, finite-difference Hessian to precondition DFT's relaxation (8 atoms): 9 s on 4 vCPUs (AMD EPYC).", "VASP, r²SCAN relaxation (8 atoms, 256 k-points, spin-polarised, 2 steps): 24 min on 16 vCPUs (AMD EPYC).", "VASP, r²SCAN single point with band energies (8 atoms, 500 k-points, bands at 72 k-points, spin-polarised): 5.9 min on 16 vCPUs (AMD EPYC).", "Together these used 60 vCPU-hours."]}}